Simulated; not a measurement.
{"formula": "CuCd2InS4", "space_group": "I-42m", "property": "relaxed structure and formation energy", "method": {"name": "r²SCAN", "program": "dft", "known_error": "On compounds other than oxides and halides in our tests, it missed measured formation enthalpies by 0.06 eV per atom and volumes by 1.6% on average. Its competing phases and elements may have used any of our builds. Put on one zero, their energies agreed within 0.13 meV per atom in nine of ten, but about one magnetic run in fifty ended in another state."}, "notes": ["A learned potential took the relaxation's first steps, and DFT finished it. No distortion of lower symmetry was looked for, except any that an order of spins or orbitals brings, so the crystal may be unstable against one.", "The hull is built from a list of measured and predicted phases of these elements, in the same method. Most of those were relaxed by a learned potential and then loosely by DFT, which in a few left the potential's cell as it was.", "In our tests the cohesive energies of 22 transition metals missed by 0.4 eV per atom on average, and a compound carries its elements' errors in proportion.", "Our list of phases has no other structure of this formula, so none was compared.", "r²SCAN puts Cu's and Ag's filled d levels too high, so such a compound's gap is typically 0.6 to 1.1 eV too narrow, and can close."], "caution": "Some of these results are doubtful; see the notes after them.", "values": {"formation_energy_eV_per_atom": -0.714, "energy_above_hull_meV_per_atom": 11, "cohesive_energy_eV_per_atom": 3.25, "band_gap_eV": 0.6, "gap_is_direct": true, "least_direct_gap_eV": 0.6, "density_g_per_cm3": 4.75, "volume_Å3_per_atom": 23.22, "magnetic_order": "none", "dimensions_of_bonding": 3, "is_polar": false, "nearest_neighbours_Å": {"Cu–S": 2.32, "In–S": 2.49, "Cd–S": 2.54}, "neighbours": {"Cu": "4 S at 2.32 Å [CuS₄ tetrahedron]", "Cd": "4 S at 2.54 Å [CdS₄ tetrahedron, angles 105 to 112°]", "In": "4 S at 2.49 Å [InS₄ tetrahedron, angles 106 to 116°]", "S": "1 Cu at 2.32 Å, 1 In at 2.49 Å and 2 Cd at 2.54 Å"}, "lowest_mixture_of_other_formulas": [{"formula": "CdS", "space_group": "P6_3mc", "share_of_atoms": 0.5, "formation_energy_eV_per_atom": -0.81, "structure_is_from": "the Materials Project"}, {"formula": "CuInS2", "space_group": "I-42d", "share_of_atoms": 0.5, "formation_energy_eV_per_atom": -0.64, "structure_is_from": "the Materials Project"}], "energy_above_that_mixture_meV_per_atom": 11}, "structure": {"cell": {"a": 5.68, "c": 11.516}, "sites": [["Cu", "2a", 0, 0, 0], ["Cd", "4d", 0, 0.5, 0.25], ["In", "2b", 0, 0, 0.5], ["S", "8i", 0.2372, 0.2372, 0.1152]], "relaxed_in": "r²SCAN", "before_relaxation": {"source": "a calculated one, made by putting other elements into a structure from the Materials Project or the Crystallography Open Database and relaxing it with the learned potential PET-OMat", "space_group": "I-42m", "cell": {"a": 5.756, "c": 11.502}, "sites": [["Cu", "2a", 0, 0, 0], ["Cd", "4d", 0, 0.5, 0.25], ["In", "2b", 0, 0, 0.5], ["S", "8i", 0.2369, 0.2369, 0.1151]]}}, "notes_on_the_results": {"notes": ["With a gap as narrow as this crystal's, r²SCAN can put the wrong valley lowest, as it does in Ge.", "Through its 4 S, Cu shares corners with 8 Cd and 4 In. Through its 4 S, Cd shares corners with 4 Cu, 4 Cd (Cd–S–Cd 104°) and 4 In. Through its 4 S, In shares corners with 4 Cu and 8 Cd.", "The formation energy is relative to fcc Cu, hcp Cd, tetragonal In and orthorhombic S₈.", "No moments survive from a start with parallel spins.", "The band gap is direct, at Γ."]}, "run_times": {"relaxation_and_ground_state": ["The learned potential PET-MAD, first guess at the structure, which DFT may not use (8 atoms): 11 s on 4 vCPUs (Intel Xeon).", "r²SCAN single point, 3 runs (8 atoms): from 16 s (75 k-points, spin-polarised) to 21 s (256 k-points) on 4 vCPUs (Intel Xeon), summing to 53 s.", "r²SCAN relaxation (8 atoms, 5×5×5 k-mesh, 4 steps): 3 s on one H100 GPU.", "r²SCAN single point with band energies, 2 runs (8 atoms, 147 k-points): 11 s (bands at 70 k-points) and 17 s (bands at 3 k-points) on 4 vCPUs (AMD EPYC).", "Together these used 6.1 vCPU-minutes and 3 s of an H100."]}}